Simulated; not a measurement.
{"formula": "RbAgHfF6", "space_group": "P-31c", "property": "Bader charges", "method": {"name": "r²SCAN, with Bader's analysis of the density", "program": "our DFT code", "known_error": "In our tests on over 100 crystals, our DFT code's and VASP's mean charges of an element differed by 0.01 e in the median, and by about 0.3 e at most, in perchlorates, where our DFT code's match a calculation with all the electrons."}, "notes": ["A Bader charge is not an oxidation state: in a salt it's usually smaller, and in an alloy it also counts how the atoms share the space.", "Our own script averages the atoms' charges, and gives any maximum of the density on a bond between two like atoms of a non-metal or metalloid to those atoms.", "The values leave out spin–orbit coupling.", "The remaining notes are on the crystal's structure and ground state.", "r²SCAN puts Cu's and Ag's filled d levels too high, so such a compound's gap is typically 1 to 2 eV too narrow, and can close.", "With spin–orbit coupling a gap in r²SCAN is usually too narrow, so it needn't be nearer the real one than the gap without."], "values": {"mean_charges_e": {"Rb": 0.94, "Ag": 0.8, "Hf": 2.9, "F": -0.77}, "mean_basin_volumes_Å3": {"Rb": 28.0, "Ag": 21.7, "Hf": 9.8, "F": 17.6}}, "structure": {"cell": {"a": 6.095, "c": 11.169}, "sites": [["Rb", "2b", 0, 0, 0], ["Ag", "2c", "1/3", "2/3", 0.25], ["Hf", "2d", "2/3", "1/3", 0.25], ["F", "12i", 0.0558, 0.4014, 0.6484]], "relaxed_in": "r²SCAN", "starting_structure": "a calculated one from the Alexandria database"}, "ground_state": {"method": "r²SCAN", "program": "our DFT code", "energy_above_hull_meV_per_atom": 46, "magnetic_order": "none"}, "notes_on_the_results": {"notes": ["The basins leave out 8% of the cell, where the density is under 0.001 electrons per bohr³."]}, "run_times": {"this_property": ["Our DFT code, r²SCAN single point with Bader charges (18 atoms, 144 k-points): 40 s on 4 vCPUs (Intel Xeon)."]}}